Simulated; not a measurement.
{"formula": "Ti2MnCo", "space_group": "P4/mmm", "property": "plasma frequency and Fermi velocity", "method": {"name": "r²SCAN", "program": "The DFT code and BoltzTraP2 26.3.1", "known_error": "In our tests on 28 metals, its plasma frequencies missed the measured ones by 13% in the median and were mostly too high, most of all in the magnets Fe and FeSn, at 1.7 and 2.6 times the measured."}, "notes": ["BoltzTraP2 interpolated the bands from 468 irreducible k-points. The sums over the Fermi surface are at 300 K, without spin–orbit coupling. The plasma frequency is Drude's, unscreened. All electrons are taken to have one mean free path λ, which isn't calculated. Correlations that make electrons heavier are left out.", "These are the figures of the magnetic order that is given, and can change much with that order.", "The remaining notes are on the crystal's structure and ground state.", "r²SCAN can give a metal moments that are too large, or that the real one lacks, and can choose the wrong order."], "structure": {"cell": {"a": 2.972, "c": 5.895}, "sites": [["Ti", "2g", 0, 0, 0.2433], ["Mn", "1c", 0.5, 0.5, 0], ["Co", "1d", 0.5, 0.5, 0.5]], "relaxed_in": "r²SCAN", "starting_structure": "a calculated one from the Open Quantum Materials Database"}, "values": {"plasma_frequency_eV": 3.28, "rms_fermi_velocity_1e5_m_per_s": 4.34, "resistivity_times_mean_free_path_1e-16_ohm_m2": 21.6, "lowest_plasma_frequency_eV": 3.03, "highest_plasma_frequency_eV": 3.4, "resistivity_times_mean_free_path_along_best_axis_1e-16_ohm_m2": 20.0, "resistivity_times_mean_free_path_along_worst_axis_1e-16_ohm_m2": 25.8}, "ground_state": {"method": "r²SCAN", "program": "dft", "energy_above_hull_meV_per_atom": 0, "magnetic_order": "antiferromagnetic"}, "notes_on_the_results": {"notes": ["The plasma frequency is 3.40 eV in the ab plane and 3.03 along c, with a root mean square of 3.28. On their own k-mesh, these sums have 0.29 states per eV and atom at the Fermi level.", "The resistivity times λ is 20.0 × 10⁻¹⁶ Ω m² in the ab plane and 25.8 along c, with a harmonic mean of 21.6."]}, "run_times": {"this_property": ["r²SCAN single point with band energies, 5 runs (8 atoms, 864 k-points, spin-polarised): from 18 s to 26 s (both of those: bands at 320 k-points) on 16 vCPUs (AMD EPYC), summing to 1.9 min.", "BoltzTraP2, band interpolation and Boltzmann transport, 3 runs (8 atoms, 16 bands): from 7 s (84 irreducible k-points) to 11 s (468 irreducible k-points) on 4 vCPUs (AMD EPYC), summing to 27 s.", "Together these used 32 vCPU-minutes."]}}